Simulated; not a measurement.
{"formula": "SrPdPtSi2", "space_group": "I-4m2", "property": "core-level shift in X-ray photoemission", "of": {"line": "Pd 3d", "reference": "palladium, in space group 225"}, "method": {"name": "r²SCAN without spin–orbit coupling, with a core electron lifted to the Fermi level on one atom in a supercell of 40 atoms, and the valence electrons relaxed (ΔSCF). Our own script subtracts the reference crystal's result", "program": "VASP 6.6.1", "known_error": "In our tests on 43 lines of metals it missed the measured shifts by 0.3 eV on average, and Pd's and Pt's in intermetallics were about 0.6 too high."}, "notes": ["A positive shift is a higher binding energy than the reference's. The initial-state part is from the level's depth in the ground state, and the screening part is positive where the hole is screened less well than in the reference. Satellites, vibrations and surfaces are left out.", "The level's depth is from the crystal's own cell, and the screening part from two runs of the supercell with the same settings, with the hole and without. There the hole's atom is a species of its own, and the others may have softer PAW files.", "The reference was calculated at its measured structure."], "structure": {"cell": {"a": 4.296, "c": 10.033}, "sites": [["Sr", "2a", 0, 0, 0], ["Pd", "2c", 0, 0.5, 0.25], ["Pt", "2d", 0, 0.5, 0.75], ["Si", "4e", 0, 0, 0.3713]], "relaxed_in": "r²SCAN", "starting_structure": "a calculated one from the Alexandria database"}, "values": {"binding_energy_from_the_fermi_level_eV": 336.79, "binding_energy_shift_eV": 1.71, "initial_state_part_eV": 1.16, "screening_part_eV": 0.55, "counted_from": "the Fermi level", "reference_counted_from": "the Fermi level"}, "ground_state": {"method": "r²SCAN", "program": "our DFT code", "energy_above_hull_meV_per_atom": 29, "magnetic_order": "none"}, "run_times": {"this_property": ["VASP, r²SCAN ground state with its core levels, 2 runs: 15 s (1 atom, 24×24×24 k-mesh) and 36 s (5 atoms, 972 k-points) on 16 vCPUs (AMD EPYC).", "VASP, r²SCAN ΔSCF core-level binding energy from a ground state and a core-hole run, 2 runs: 4.9 min (27 atoms, 4×4×4 k-mesh) and 5.9 min (40 atoms, 32 k-points) on 16 vCPUs (AMD EPYC).", "Together these used 3.1 vCPU-hours.", "Its runs, timed or not, include those on its reference."]}}